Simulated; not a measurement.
{"material": "amorphous In₅₇Hf₂₅Al₁₈ oxide", "nominal_atomic_percent": {"Al": 6.86, "Hf": 9.52, "In": 21.71, "O": 61.9}, "how_its_cells_were_made": "The learned potential PET-MAD-S 1.6 cooled 6 melts of about 99 atoms (starting temperature 4000 to 4200 K) at 87 to 93 K/ps, with its pressure corrected to DFT's, to 45% of their starting temperature, and then to 300 K in a few ps. VASP, in r²SCAN+rVV10 without spin, then relaxed each glass's atoms and volume at 0 K. Springs kept the hot anions from pairing. So fast a quench leaves more disorder than a real glass has, and the composition may really crystallise or unmix.", "cell": "Number 5 of 6. One cell's values scatter about the glass's.", "atoms_in_the_cell": {"Al": 7, "Hf": 10, "In": 21, "O": 62}, "structure": {"method": "A learned potential's quench, last relaxed in r²SCAN+rVV10 by our DFT code.", "cubic_cell_side_angstrom": 10.848, "positions_angstrom": {"Al": [[9.24, 5.91, 0.1], [4.74, 10.0, 0.92], [6.19, 5.35, 0.59], [5.98, 5.09, 3.83], [5.62, 3.74, 7.71], [8.13, 3.18, 10.44], [3.93, 3.9, 10.31]], "Hf": [[10.42, 9.1, 0.8], [2.68, 8.09, 1.71], [9.49, 4.12, 7.53], [5.63, 9.21, 7.3], [2.81, 7.81, 6.46], [2.34, 10.28, 10.02], [0.41, 3.69, 10.14], [2.16, 4.44, 7.39], [7.64, 10.24, 1.74], [0.07, 9.96, 6.93]], "In": [[0.1, 4.63, 2.42], [4.9, 8.87, 4.29], [0.74, 6.96, 9.24], [10.48, 1.47, 1.9], [5.61, 1.2, 9.62], [2.6, 5.67, 3.86], [9.7, 0.81, 9.56], [3.09, 0.4, 6.96], [5.87, 2.36, 2.06], [7.61, 1.15, 7.17], [8.34, 9.52, 4.88], [7.59, 8.33, 10.06], [4.27, 7.22, 9.43], [0.83, 9.99, 4.01], [7.11, 6.5, 6.65], [7.8, 6.88, 2.68], [0.8, 2.41, 4.9], [4.49, 2.82, 5.15], [10.76, 6.63, 5.63], [2.76, 2.09, 2.14], [8.22, 2.29, 4.3]], "O": [[0.92, 8.81, 2.33], [3.66, 8.89, 8.05], [2.77, 6.23, 1.82], [10.8, 0.51, 5.47], [10.03, 2.88, 3.45], [5.16, 3.16, 9.3], [0.21, 5.49, 0.25], [8.68, 10.13, 10.74], [4.88, 7.56, 6.1], [6.48, 10.59, 8.42], [1.05, 2.91, 1.07], [0.67, 7.98, 7.33], [4.76, 10.34, 5.86], [9.07, 4.52, 9.74], [6.56, 3.44, 3.84], [1.36, 8.4, 10.69], [0.44, 6.19, 3.72], [9.07, 5.41, 1.84], [1.86, 3.7, 3.51], [3.72, 0.58, 8.97], [3.17, 0.24, 0.77], [10.22, 8.74, 5.14], [7.65, 1.26, 2.49], [4.13, 4.41, 7.1], [4.19, 9.29, 2.44], [8.7, 2.77, 6.31], [4.38, 1.69, 3.43], [4.72, 5.5, 10.48], [5.87, 0.58, 0.77], [0.42, 0.01, 10.85], [9.69, 7.57, 10.16], [9.2, 5.99, 6.74], [9.26, 10.61, 7.81], [5.76, 2.25, 6.75], [2.38, 3.77, 9.46], [6.85, 3.7, 0.64], [9.53, 2.36, 0.27], [7.07, 4.7, 7.63], [7.63, 0.5, 5.22], [6.19, 7.65, 8.64], [2.02, 9.69, 5.84], [9.71, 10.47, 2.4], [7.48, 6.39, 0.02], [4.14, 3.14, 1.01], [7.37, 8.58, 6.44], [5.98, 5.87, 2.25], [3.78, 8.77, 10.79], [8.77, 8.33, 1.71], [2.62, 2.3, 6.18], [10.52, 2.55, 8.64], [7.7, 1.98, 9.22], [2.68, 6.45, 8.36], [0.37, 3.92, 6.29], [6.29, 9.03, 0.69], [1.32, 0.97, 3.18], [0.4, 5.08, 8.45], [1.3, 10.74, 8.27], [4.4, 4.8, 4.42], [7.14, 6.19, 4.56], [6.91, 9.04, 3.42], [2.98, 7.81, 4.24], [2.0, 5.98, 5.98]]}}, "density": {"method": "The volume that VASP's r²SCAN+rVV10 gave after the learned potential's quench.", "known_error": "It was 4% from the measured density (root mean square) in 45 oxide glasses and dense films.", "g_per_cm3": 6.99}, "thermal_conductivity": {"method": "Calculated by the harmonic theory of Allen and Feldman, in r²SCAN+rVV10 without spin, by our plane-wave PAW DFT code. That relaxed the cell's atoms again at its volume, to 0.003 eV/Å, and found its force constants by perturbation theory, at 500 eV and Γ. They were interpolated to 4×4×4 wavevectors, with the long-ranged forces of the Born charges. A mode's diffusivity sums its couplings to the others by the heat flux, and we gave that sum's delta function a Gaussian's standard deviation of 1.1 meV, which is four spacings of the lower half of the modes. The modes have Bose–Einstein statistics, and the structure is frozen at every temperature. Anharmonicity, the long free paths of sound waves, any electrons' heat and a film's interfaces are left out.", "known_error": "It usually reads low, and it failed its check on films. For about 55 bulk oxide glasses at room temperature, it gave a median 0.8 of the measured value, and 0.65 to 1.1 for eight in ten. About a quarter of those were measured as diffusivities, which we multiplied by our own heat capacities. For 19 oxide and nitride films the median was 0.8 too, but that range was 0.5 to 1.6, and it predicted the changes between one laboratory's films no better than assuming none. In–Zn and In–Ga–Zn oxides read 0.45 to 0.75, and no oxide of Hf or Zr could be checked. Other temperatures are nearly unchecked, and the cold values can be much lower still, as Si₃N₄'s was at 100 K.", "at_300_k_w_per_m_k": 0.756, "along_x_y_and_z_at_300_k_w_per_m_k": [0.828, 0.699, 0.742], "by_temperature_w_per_m_k": {"100 K": 0.389, "150 K": 0.528, "200 K": 0.631, "250 K": 0.704, "300 K": 0.756, "400 K": 0.82, "500 K": 0.856, "600 K": 0.877}}, "dielectric_response": {"method": "Perturbation theory in r²SCAN+rVV10 by our DFT code, on a shifted 2×2×2 mesh, with the ions' part from the harmonic modes at Γ. One soft mode can dominate that part in a cell.", "known_error": "These weren't themselves checked against measurements. In 356 oxide cells both constants were a median 2% above those of a method in VASP, whose static constant erred by about 25% against measured oxides. That one was 1.6 to 1.8 times too high for five of nine films with much La or Zr, and only 0.4 to 0.6 of the four highest measured constants, those of Nb₂O₅, SrTa₂O₆, LaLuO₃ and a bismuth borate.", "electronic_dielectric_constant": 4.02, "static_dielectric_constant": 15.6, "mean_born_charges_e": {"Al": 2.8, "Hf": 4.61, "In": 3.3, "O": -2.18}}, "run_times": ["r²SCAN+rVV10 relaxation, perturbation theory with a field and Allen–Feldman sums in our DFT code (100 atoms): 613 s on 16 vCPUs (AMD EPYC)."]}